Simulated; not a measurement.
{"formula": "Sr2Ir3PdSb4", "space_group": "P-4m2", "property": "orbital make-up of the electronic states", "method": {"name": "r²SCAN, with Löwdin's projections of the states", "program": "our DFT code", "known_error": "In our tests on 61 crystals, our DFT code and VASP agreed within 0.05 eV on a centre and 1 point on a share nine times in ten, but another choice of orbitals often changes a share by 10 to 60% of itself, and typically moves a centre by 0.1 eV, or by 0.3 for an early metal's d and 0.7 for a metal's p."}, "notes": ["Our DFT code projects the states on free atoms' orbitals, made orthogonal by Löwdin's method, and our own script averages over energy, so counts and shares are approximate.", "A shell's centre is the mean energy of the middle 80% of its filled states, over all its element's atoms, and its marks are the means around their 10% and 90% points. Its count includes its share of the bonds, so a formally empty shell has one too.", "Energies are from the Fermi level, and states are counted down to −12 eV, or −17 for Sb 5s and Sb 5p. A shell may have gaps between its marks, so its centre is a mean and needn't be a level. Weight in a distant band can pull a mark far out, and the centre too.", "Densities of states are of both spins, and are converged to about 5%, except beside narrow peaks and in dips. Those at the Fermi level are averaged over about 0.1 eV, so beside a steep edge they take in its tail.", "The rest of the states lies in shells that aren't named, such as most elements' outer s, or in no orbital, as between the atoms. Most metals' empty p shells aren't projected on, so their neighbours' counts and shares take in part of that weight.", "The empty d shell of Sr is projected on for the shares, and not for the counts.", "The d shell of Sr is wide enough to take in part of the neighbours' states, so its weight at the Fermi level can be too high.", "These states are calculated without spin–orbit coupling, which would split Ir 5d and Sb 5p."], "structure": {"cell": {"a": 4.655, "c": 10.369}, "sites": [["Sr", "2g", 0, 0.5, 0.2489], ["Ir", "1a", 0, 0, 0], ["Ir", "2g", 0, 0.5, 0.6196], ["Pd", "1b", 0.5, 0.5, 0], ["Sb", "1c", 0.5, 0.5, 0.5], ["Sb", "1d", 0, 0, 0.5], ["Sb", "2g", 0, 0.5, 0.8714]], "relaxed_in": "r²SCAN", "starting_structure": "a calculated one from the Alexandria database"}, "values": {"filled_shells": {"Ir 5d": {"electrons_per_atom": 8.3, "centre_eV": -2.73, "lower_mark_eV": -4.9, "upper_mark_eV": -1.0}, "Pd 4d": {"electrons_per_atom": 9.4, "centre_eV": -3.37, "lower_mark_eV": -4.9, "upper_mark_eV": -1.9}, "Sb 5s": {"electrons_per_atom": 1.6, "centre_eV": -10.21, "lower_mark_eV": -11.6, "upper_mark_eV": -5.0}, "Sb 5p": {"electrons_per_atom": 3.5, "centre_eV": -3.93, "lower_mark_eV": -6.1, "upper_mark_eV": -0.7}}, "states_at_the_fermi_level_per_eV_per_atom": 0.49, "mean_states_per_eV_per_atom_in_ranges_from_the_fermi_level": {"−1.5 to 0 eV": 0.59, "−0.3 to 0 eV": 0.5, "0 to 0.3 eV": 0.44, "0 to 1.5 eV": 0.38}, "shares_at_the_fermi_level_percent": {"Ir 5d": 39, "Sb 5p": 30, "Sr 4d": 15, "Pd 4d": 7, "Sb 5s": 2, "the rest": 8}, "states_at_the_fermi_level_per_eV_per_atom_of_its_element": {"Sr 4d": 0.35, "Ir 5d": 0.62, "Pd 4d": 0.32, "Sb 5s": 0.028, "Sb 5p": 0.37}}, "ground_state": {"method": "r²SCAN", "program": "our DFT code", "energy_above_hull_meV_per_atom": 17, "magnetic_order": "none"}, "notes_on_the_results": {"notes": ["Within 1.5 eV of the Fermi level the density of states, per eV and atom and averaged over about 0.1 eV, is highest (0.72) at −0.45 eV. Within 1.5 eV of the Fermi level it is lowest (0.20) at +1.45 eV."]}, "run_times": {"this_property": ["Our DFT code, r²SCAN single point with density of states, 2 runs (10 atoms, 256 k-points, 1,372-point k-mesh for the density of states): 37 to 40 s each on 16 vCPUs (AMD EPYC).", "Of these, the runs added for the analysis of the shells (methods run: r²SCAN) used 11 vCPU-minutes.", "Of these, the runs added for the analysis of the Fermi level (methods run: r²SCAN) used 9.9 vCPU-minutes.", "A calculation may also rest on runs that weren't added for it."]}}